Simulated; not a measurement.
{"material": "amorphous LaNbO₄ on 4H-SiC", "family": "amorphous insulators on GaN and silicon carbide", "design": {"channel": "4H-SiC", "host": "La", "guest": "Nb", "share": 0.5, "nitrogen": 0}, "what": "band alignment of amorphous LaNbO₄ on 4H-SiC(0001)", "method": "The line-up is the mean of 10 stacks in r²SCAN, and the insulator's edges are the median of 6 vibrating cells in dielectric-dependent PBE0. All were quenched with the learned potential PET-MAD. The channel's edges are HSE06's, with spin–orbit coupling. The code is our DFT code, but for the channel's lattice and spin–orbit shift and the permittivity, which are VASP's. The interfaces are abrupt, with no interlayer. A stack has a gap if r²SCAN gives it over 0.3 eV at its one k-point. The others are averaged in, and the barriers are unsound if they are the majority. The optical permittivity is from r²SCAN in VASP.", "check_against_measurements": {"summary": "Barriers for holes were compared with 18 photoemission values from three groups, mostly of simple oxides on GaN. A change of insulator within one group's values was 0.63 eV off, against 1.03 eV for predicting no change, but among the metal oxides alone it was hardly better than predicting no change. Barriers for electrons failed the same check (1.6 eV off, no better than no change), and oxynitrides, the interface's own dipole and the other properties are unchecked.", "properties": {"barrier for holes": {"bar": "missed, with an error in a change of 0.63 eV, where 0.5 was allowed and predicting no change gives 1.03", "least_change_taken_as_resolved": "0.65 eV"}}, "failed": {"barrier for electrons": "an error in a change of 1.63 eV, against a bar of 0.50 and 1.60 for predicting no change"}}, "known_limit": "Against 12 measured cases on GaN and SiC, ten of this method's conduction edges were within about 0.8 eV, as often high as low. MgO's was about 3 eV too low, and that of an oxide of Al and Ti 1.5 eV too high. So a change in the barrier for electrons between insulators was no better than predicting none.", "caveats": ["By our own rule, a cell is partly crystallised if its cations' strongest Bragg peak is over half a perfect crystal's. Glassy ones have 0.15 to 0.4 of it, and some lie between.", "The hybrid's gaps of these glasses can miss those of real films by about 2 eV either way. Silica's is 9.9 eV against a measured 8.9 (Afanas'ev and Stesmans, 2000), and MgO's barriers on GaN are 2.3 eV for holes and 0.1 for electrons, against a measured 1.2 and 2.8 (Supardan and colleagues, 2019)."], "percent_of_stacks_with_a_gap": 100.0, "channel_gap_ev": 3.137, "values": {"electron_barrier_ev": -0.123, "hole_barrier_ev": 2.347, "insulator_gap_ev": 5.361}, "standard_errors_of_sampling": {"electron_barrier_ev": 0.122, "hole_barrier_ev": 0.115, "insulator_gap_ev": 0.119}, "partly_crystallised_but_counted_with_the_rest": {"stacks": "0 of 10", "cells_of_the_glass": "0 of 6"}, "definitions": "The barrier for holes is the channel's valence edge less the insulator's, and that for electrons is the insulator's conduction edge less the channel's. By our own rule, the glass's valence edge passes over one filled level for every 20 anions, which in oxides usually puts it 0.2 to 0.7 eV under the highest, and with nitrogen can put it further. Its conduction edge passes over up to as many empty levels that are spread over fewer than ten atoms.", "run_times": ["r²SCAN and HSE06 on the channel's crystal in our DFT code (8 atoms): 8 s on 16 vCPUs (Intel Xeon).", "melt, quench and vibrations of the glass with PET-MAD, 6 runs (96 atoms): 1,830 to 2,358 s each on 4 vCPUs (AMD EPYC).", "r²SCAN relaxation of the glass in our DFT code, 6 runs (96 atoms): 200 to 916 s each on 16 vCPUs (AMD EPYC).", "levels of the glass in our DFT code, once with HSE06 and twice with dielectric-dependent PBE0, 6 runs (96 atoms): 263 to 400 s each on 16 vCPUs (AMD EPYC, Intel Xeon).", "melt and quench of the insulator on the channel with PET-MAD, 10 runs (270 atoms): 565 to 1,582 s each on 16 vCPUs (AMD EPYC, Intel Xeon).", "r²SCAN relaxation of the stack in our DFT code, 10 runs (366 atoms): 284 to 599 s each on 16 vCPUs (AMD EPYC, Intel Xeon)."]}